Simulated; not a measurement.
{"formula": "Ba6As3Br2Cl", "space_group": "P-3m1", "property": "relaxed structure and formation energy", "method": {"name": "r²SCAN+rVV10", "program": "dft"}, "notes": ["A learned potential took the relaxation's first steps, and DFT finished it. No distortion of lower symmetry was looked for, except any that an order of spins or orbitals brings, so the crystal may be unstable against one.", "The hull is built from a list of measured and predicted phases of these elements, in the same method. Most of those were relaxed by a learned potential and then loosely by DFT, which in a few left the potential's cell as it was.", "A label such as Ba1 counts that element's sites, in the structure's order.", "The formation energy is relative to bcc Ba, grey As, solid Br₂ and Cl₂ molecules.", "Our list of phases has no other structure of this formula, so none was compared.", "The gap in r²SCAN+rVV10 is typically 20 to 30% too narrow, by our tests."], "structure": {"cell": {"a": 4.75, "c": 22.922}, "sites": [["Ba", "2c", 0, 0, 0.2645], ["Ba", "2d", "1/3", "2/3", 0.0747], ["Ba", "2d", "1/3", "2/3", 0.5861], ["As", "1a", 0, 0, 0], ["As", "2d", "1/3", "2/3", 0.3392], ["Br", "2d", "1/3", "2/3", 0.8304], ["Cl", "1b", 0, 0, 0.5]], "relaxed_in": "r²SCAN+rVV10", "before_relaxation": {"source": "a guess, made by putting other elements into another crystal's structure, and relaxing or resizing it with learned potentials", "space_group": "P-3m1", "cell": {"a": 4.766, "c": 23.339}, "sites": [["Ba", "2c", 0, 0, 0.2628], ["Ba", "2d", "1/3", "2/3", 0.074], ["Ba", "2d", "1/3", "2/3", 0.5891], ["As", "1a", 0, 0, 0], ["As", "2d", "1/3", "2/3", 0.3367], ["Br", "2d", "1/3", "2/3", 0.8311], ["Cl", "1b", 0, 0, 0.5]]}}, "values": {"formation_energy_eV_per_atom": -1.939, "energy_above_hull_meV_per_atom": 0, "cohesive_energy_eV_per_atom": 4.17, "band_gap_eV": 1.32, "gap_is_direct": true, "least_direct_gap_eV": 1.32, "density_g_per_cm3": 4.61, "volume_Å3_per_atom": 37.32, "magnetic_order": "none", "dimensions_of_bonding": 3, "is_polar": false, "nearest_neighbours_Å": {"Ba–As": 3.23, "Ba–Cl": 3.38, "Ba–Br": 3.5}, "neighbours": {"Ba1 and Ba2": "3 As at 3.23 Å and 3 Br at 3.50 Å [BaAs₃Br₃ octahedron, angles 85 to 95°]", "Ba3": "3 As at 3.23 Å and 3 Cl at 3.38 Å [BaAs₃Cl₃ octahedron, angles 88 to 95°]", "As1 and As2": "6 Ba at 3.23 Å", "Br": "6 Ba at 3.50 Å", "Cl": "6 Ba at 3.38 Å"}, "lowest_mixture_of_other_formulas": [{"formula": "Ba2AsBr", "space_group": "R-3m", "share_of_atoms": 0.667, "formation_energy_eV_per_atom": -1.892, "structure_is_from": "OQMD"}, {"formula": "Ba2AsCl", "space_group": "R-3m", "share_of_atoms": 0.333, "formation_energy_eV_per_atom": -2.033, "structure_is_by_analogy": true}], "energy_above_that_mixture_meV_per_atom": 0}, "notes_on_the_results": {"notes": ["Through their 3 As and 3 Br, Ba1 and Ba2 each share edges with 12 Ba, and corners with 6 Ba (Ba–As/Br–Ba 180°). Through its 3 As and 3 Cl, Ba3 shares edges with 12 Ba, and corners with 6 Ba (Ba–As/Cl–Ba 180°).", "The relaxed crystal is itself among the listed phases, one built by analogy with a form of Ba₆N₃Br₂Cl.", "No moments survive from a start with parallel spins.", "The band gap is direct, at M."], "on_the_method": {"known_error": "On compounds with a large volume per atom in our tests, it missed measured formation enthalpies by 0.06 eV per atom and volumes by 1.7% on average. Its competing phases and elements may have used any of our builds. Put on one zero, their energies agreed within 0.13 meV per atom in nine of ten, but about one magnetic run in fifty ended in another state."}}, "run_times": {"relaxation_and_ground_state": ["The learned potential PET-MAD, first guess at the structure, which DFT may not use (12 atoms): 14 s on 4 vCPUs (AMD EPYC).", "r²SCAN+rVV10 single point (12 atoms, 25 k-points, spin-polarised): 7 s on 4 vCPUs (AMD EPYC).", "r²SCAN+rVV10 relaxation (12 atoms, 25 k-points, 6 steps): 11 s on 4 vCPUs (AMD EPYC).", "r²SCAN+rVV10 relaxation (12 atoms, 144 k-points, 2 steps): 9 s on 16 vCPUs (Intel Xeon).", "r²SCAN+rVV10 single point with band energies (12 atoms, 25 k-points, bands at 33 k-points): 7 s on 16 vCPUs (Intel Xeon).", "r²SCAN+rVV10 single point with band energies, 2 runs (12 atoms, 25 k-points): 6 s (bands at 6 k-points) and 13 s (bands at 10 k-points) on 4 vCPUs.", "Together these used 7.7 vCPU-minutes."]}}